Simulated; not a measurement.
{"formula": "CeAs2P3", "space_group": "P2_1/m", "property": "Bader charges", "method": {"name": "r²SCAN, with Bader's analysis of the density", "program": "our DFT code", "known_error": "In our tests on over 100 crystals, our DFT code's and VASP's mean charges of an element differed by 0.01 e in the median, and by about 0.3 e at most, in perchlorates, where our DFT code's match a calculation with all the electrons."}, "notes": ["Sites are numbered by element in the order of the structure's list, and are given only where an element's atoms differ by 0.05 e or more.", "A Bader charge is not an oxidation state: in a salt it's usually smaller, and in an alloy it also counts how the atoms share the space.", "Our own script averages the atoms' charges, and gives any maximum of the density on a bond between two like atoms of a non-metal or metalloid to those atoms.", "Electrons between the atoms, as in an electride, count as an atom's unless the density has a maximum there.", "The remaining notes are on the crystal's structure and ground state.", "r²SCAN leaves the 4f electron of trivalent Ce at the Fermi level, which can make an insulator a metal. A partly filled 4f shell has several states in r²SCAN, and a calculation can end in one that is up to 0.1 eV per atom above the lowest.", "r²SCAN can give a metal moments that are too large, or that the real one lacks, and can choose the wrong order."], "caution": "The crystal's structure or ground state is in some doubt; see the notes after the results.", "structure": {"cell": {"a": 4.926, "b": 9.784, "c": 5.708, "beta": 107.23}, "sites": [["Ce", "2e", 0.0704, 0.25, 0.3833], ["As", "4f", 0.275, 0.551, 0.379], ["P", "2e", 0.2795, 0.25, 0.9308], ["P", "4f", 0.3823, 0.5938, 0.0194]], "relaxed_in": "r²SCAN", "starting_structure": "a calculated one, made by putting other elements into a structure from the Materials Project or the Crystallography Open Database and relaxing it with the learned potential PET-OMat"}, "values": {"mean_charges_e": {"Ce": 1.7, "As": -0.41, "P": -0.29}, "charges_of_unlike_sites_e": {"P1": -0.47, "P2": -0.2}, "mean_basin_volumes_Å3": {"Ce": 21.1, "As": 24.8, "P": 20.2}}, "ground_state": {"method": "r²SCAN", "program": "our DFT code", "energy_above_hull_meV_per_atom": 12, "magnetic_order": "antiferromagnetic", "kind_of_order_is_decided_in_this_method": false}, "notes_on_the_results": {"notes": ["The remaining notes are on the crystal's structure and ground state.", "The magnetic order is undecided, since the lowest states are too close to rank with confidence.", "The ground state's bands, in r²SCAN, touch or overlap only slightly, and that functional can close a real gap."]}, "run_times": {"this_property": ["Our DFT code, r²SCAN single point with Bader charges (24 atoms, 192 k-points, spin-polarised): 12 min on 16 vCPUs (Intel Xeon)."]}}